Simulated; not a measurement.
{"formula": "Hg3SnH4", "space_group": "P-1", "property": "electric field gradients and quadrupole couplings", "method": {"name": "r²SCAN", "program": "dft", "known_error": "These runs use's own PAW data, which differ from the ground state's."}, "notes": ["The gradients are for atoms at rest. Vzz is the tensor's principal value of largest size. A coupling is the size of eQVzz/h, for the isotope's tabulated quadrupole moment Q (Stone, IAEA, INDC(NDS)-0833, 2021). A site's number counts its element's sites in the structure's order.", "Spin–orbit coupling is left out, which can move the gradients at and beside Hg and Sn. In our tests it moved some heavy elements' by next to nothing, and Bi's in Bi₂Se₃ by over half.", "Our tests had no ²H."], "caution": "Some of these results are doubtful; see the notes after them.", "values": {"sites": {"Hg1": {"Vzz_1e21_V_per_m2": 32.2, "asymmetry": 0.07, "Vzz_axis": "at 18° to the line to its nearest atom, an H", "isotope": "201Hg", "quadrupole_coupling_size_MHz": 301, "highest_NQR_line_MHz": 151}, "Hg2": {"Vzz_1e21_V_per_m2": -29.9, "asymmetry": 0.9, "Vzz_axis": "along its bonds to Hg and Sn", "isotope": "201Hg", "quadrupole_coupling_size_MHz": 280, "highest_NQR_line_MHz": 158}, "Sn": {"Vzz_1e21_V_per_m2": 8.41, "asymmetry": 0.42}, "H1": {"Vzz_1e21_V_per_m2": 3.06, "asymmetry": 0.01, "isotope": "2H", "quadrupole_coupling_size_MHz": 0.211, "highest_NQR_line_MHz": 0.159}, "H2": {"Vzz_1e21_V_per_m2": 3.07, "asymmetry": 0.0, "isotope": "2H", "quadrupole_coupling_size_MHz": 0.212, "highest_NQR_line_MHz": 0.159}}}, "structure": {"cell": {"a": 3.124, "b": 5.672, "c": 8.876, "alpha": 100.9, "beta": 96.14, "gamma": 89.91}, "sites": [["Hg", "1a", 0, 0, 0], ["Hg", "2i", 0.4408, 0.499, 0.6629], ["Sn", "1e", 0.5, 0.5, 0], ["H", "2i", 0.1176, 0.954, 0.329], ["H", "2i", 0.1593, 0.0609, 0.393]], "relaxed_in": "r²SCAN", "starting_structure": "a calculated one from the Alexandria database"}, "ground_state": {"method": "r²SCAN", "program": "dft", "energy_above_hull_meV_per_atom": 102, "magnetic_order": "none"}, "notes_on_the_results": {"notes": ["At Sn, H1 and H2, a coarser mesh of k-points may change the gradient by up to a quarter, or by 0.04 × 10²¹ V/m² where it is small.", "We haven't compared a gradient at Hg1 and Hg2 with measurement, so the known error doesn't cover it.", "Where the asymmetry is near 1, Vzz's sign and axis say little."]}, "run_times": {"this_property": ["r²SCAN single point with electric field gradients (8 atoms, 2,688 k-points): 1.7 min on 16 vCPUs (Intel Xeon).", "r²SCAN single point with electric field gradients on a coarser k-mesh as a check (8 atoms, 1,200 k-points): 60 s on 4 vCPUs (Intel Xeon).", "Together these used 31 vCPU-minutes."]}}